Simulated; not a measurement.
{"formula": "Ca4GeP4", "space_group": "P4_2/nmc", "property": "orbital make-up of the electronic states", "method": {"name": "r²SCAN, with Löwdin's projections of the states", "program": "our DFT code", "known_error": "In our tests on 61 crystals, our DFT code and VASP agreed within 0.05 eV on a centre and 1 point on a share nine times in ten, but another choice of orbitals often changes a share by 10 to 60% of itself, and typically moves a centre by 0.1 eV, or by 0.3 for an early metal's d and 0.7 for a metal's p."}, "notes": ["Our DFT code projects the states on free atoms' orbitals, made orthogonal by Löwdin's method, and our own script averages over energy, so counts and shares are approximate.", "A shell's centre is the mean energy of the middle 80% of its filled states, over all its element's atoms, and its marks are the means around their 10% and 90% points. Its count includes its share of the bonds, so a formally empty shell has one too.", "Energies are from the valence-band top, and states are counted down to −17 eV. A shell may have gaps between its marks, so its centre is a mean and needn't be a level. Weight in a distant band can pull a mark far out, and the centre too.", "The shares of the highest filled and the lowest empty state are means over any states that are degenerate with them. Those within 0.3 eV can differ, since a flatter band nearby can outweigh that state.", "The rest of the states lies in shells that aren't named, such as most elements' outer s, or in no orbital, as between the atoms. Most metals' empty p shells aren't projected on, so their neighbours' counts and shares take in part of that weight.", "The empty d shell of Ca is projected on for the shares, and not for the counts.", "The d shell of Ca is wide enough to take in part of the neighbours' states, so its weight in the filled states can be too high."], "caution": "The crystal's structure or ground state is in some doubt; see the notes after the results.", "structure": {"origin_choice": 2, "cell": {"a": 8.295, "c": 6.191}, "sites": [["Ca", "8g", 0.25, 0.0184, 0.5696], ["Ge", "2a", 0.75, 0.25, 0.75], ["P", "8g", 0.25, 0.517, 0.0369]], "relaxed_in": "r²SCAN", "starting_structure": "a calculated one from the Alexandria database"}, "values": {"filled_shells": {"Ge 4s": {"electrons_per_atom": 1.2, "centre_eV": -10.19, "lower_mark_eV": -12.2, "upper_mark_eV": -6.4}, "Ge 4p": {"electrons_per_atom": 2.6, "centre_eV": null, "lower_mark_eV": null, "upper_mark_eV": -3.0}, "P 3p": {"electrons_per_atom": 4.6, "centre_eV": -1.75, "lower_mark_eV": -4.0, "upper_mark_eV": -0.5}}, "shares_within_0.3_eV_of_the_valence_band_top_percent": {"P 3p": 86, "Ca 3d": 11, "the rest": 3}, "shares_within_0.3_eV_of_the_conduction_band_bottom_percent": {"Ca 3d": 53, "P 3p": 24, "Ge 4s": 9, "Ge 4p": 2, "the rest": 12}, "shares_of_the_highest_filled_state_percent": {"P 3p": 89, "Ca 3d": 7, "the rest": 4}, "shares_of_the_lowest_empty_state_percent": {"Ca 3d": 55, "P 3p": 25, "Ge 4s": 10, "the rest": 11}}, "ground_state": {"method": "r²SCAN", "program": "our DFT code", "energy_above_hull_meV_per_atom": 26, "magnetic_order": "none"}, "notes_on_the_results": {"notes": ["Part of Ge 4p lies far down, among the s bands, which pull its lower mark down to −9.6 eV, and can pull its centre too, which comes out at −5.55 eV, so neither is given as a value.", "The remaining notes are on the crystal's structure and ground state.", "The crystal lies 26 meV per atom above another structure of this formula, one built by analogy with a form of Ca₄SiP₄, in space group P-43n.", "In r²SCAN, a gap as narrow as this crystal's is often half the real one, or less."]}, "run_times": {"this_property": ["Our DFT code, r²SCAN single point with density of states, 2 runs (18 atoms, 80 k-points, 441-point k-mesh for the density of states): 23 s each on 16 vCPUs (AMD EPYC).", "Of these, the runs added for the analysis of the shells (methods run: r²SCAN) used 6.1 vCPU-minutes.", "Of these, the runs added for the analysis of the band edges (methods run: r²SCAN) used 6.1 vCPU-minutes.", "A calculation may also rest on runs that weren't added for it."]}}